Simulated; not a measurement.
{"formula": "BaBi2Mo4O16", "space_group": "C2/c", "property": "elastic stiffness", "method": {"name": "r²SCAN, from the stresses under strains of about 1% with the atoms relaxed, at 0 K", "program": "dft", "known_error": "In our tests of r²SCAN on semiconductors and insulators without moments, the bulk modulus was typically 6% from the measured one (167 crystals), and the shear modulus 4%, mostly too high (57)."}, "notes": ["The constants are the independent ones, in Voigt's notation, with x along a and y in the plane of a and b.", "The first three moduli are a polycrystal's, as Hill's means of Reuss's and Voigt's bounds, and they give the sound speeds and the Debye temperature. The hydrostatic bulk modulus is a single crystal's, in the limit of zero pressure. The minimum conductivity is Cahill's estimate of what vibrations alone would carry in the same solid fully disordered, at high temperature, and isn't the crystal's.", "An elastically stable crystal can still have unstable vibrations.", "The values leave out spin–orbit coupling.", "The remaining notes are on the crystal's structure and ground state.", "With spin–orbit coupling a gap in r²SCAN is usually too narrow, so it needn't be nearer the real one than the gap without."], "caution": "The crystal's structure or ground state is in some doubt; see the notes after the results.", "structure": {"cell": {"a": 5.324, "b": 12.87, "c": 19.54, "beta": 91.58}, "sites": [["Ba", "4e", 0, 0.0291, 0.25], ["Bi", "8f", 0.0023, 0.1489, 0.4615], ["Mo", "8f", 0.003, 0.2609, 0.8483], ["Mo", "8f", 0.0185, 0.4415, 0.0915], ["O", "8f", 0.1173, 0.4178, 0.3317], ["O", "8f", 0.1197, 0.1419, 0.8232], ["O", "8f", 0.1501, 0.3279, 0.049], ["O", "8f", 0.1645, 0.246, 0.5715], ["O", "8f", 0.2082, 0.307, 0.713], ["O", "8f", 0.2366, 0.149, 0.1368], ["O", "8f", 0.2351, 0.4856, 0.4641], ["O", "8f", 0.2455, 0.4578, 0.6063]], "relaxed_in": "r²SCAN", "starting_structure": "a calculated one from the Materials Project"}, "values": {"bulk_modulus_GPa": 44.8, "shear_modulus_GPa": 26.5, "young_modulus_GPa": 66.5, "poisson_ratio": 0.25, "elastically_stable": true, "elastic_constants_GPa": {"C11": 89.5, "C12": 33.6, "C13": 23.2, "C22": 98.2, "C23": 27.3, "C33": 60.7, "C44": 26.6, "C55": 25.5, "C66": 28.8, "C15": -6.1, "C25": 2.1, "C35": 5.9, "C46": 1.9}, "density_g_per_cm3": 5.93, "hydrostatic_bulk_modulus_GPa": 43.4, "bulk_modulus_bounds_GPa": [43.4, 46.3], "shear_modulus_bounds_GPa": [26.0, 27.1], "universal_anisotropy_index": 0.29, "bulk_over_shear_modulus": 1.69, "young_moduli_along_x_y_z_GPa": [71.7, 79.1, 48.9], "linear_compressibilities_along_x_y_z_per_TPa": [6.12, 4.74, 12.2], "longitudinal_sound_speed_km_per_s": 3.68, "transverse_sound_speed_km_per_s": 2.12, "mean_sound_speed_km_per_s": 2.35, "debye_temperature_K": 287, "minimum_lattice_thermal_conductivity_W_per_m_K": 0.74}, "ground_state": {"method": "r²SCAN", "program": "dft", "energy_above_hull_meV_per_atom": 0, "magnetic_order": "none"}, "notes_on_the_results": {"notes": ["The remaining notes are on the crystal's structure and ground state.", "The ground state's band edges weren't searched for again with spin–orbit coupling, so its gap with that may be too wide.", "Without spin–orbit coupling, a wide gap in r²SCAN of an oxide of Bi is typically within about 10% of the measured edge of absorption."]}, "run_times": {"this_property": ["r²SCAN relaxation in a fixed cell for the elastic constants, 5 runs (46 atoms, 40 k-points): from 60 s (1 step) to 4.5 min (7 steps) on 4 vCPUs, summing to 14 min.", "r²SCAN relaxation in a fixed cell for the elastic constants, 4 runs (46 atoms, 40 k-points, 8 steps): 81 s to 2.0 min each on 16 vCPUs (AMD EPYC), summing to 6.4 min.", "Together these used 2.7 vCPU-hours."]}}